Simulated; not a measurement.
{"formula": "Pt4SnGe", "space_group": "C2/c", "property": "relaxed structure and formation energy", "method": {"name": "r²SCAN", "program": "our DFT code", "known_error": "On alloys and other crystals with few anions or none in our tests, it missed measured formation enthalpies by 0.05 eV per atom and volumes by 1.5% on average. Its competing phases and elements may have used any of our builds. Put on one zero, their energies agreed within 0.13 meV per atom in nine of ten, but about one magnetic run in fifty ended in another state."}, "notes": ["A learned potential took the relaxation's first steps, and DFT finished it. No distortion of lower symmetry was looked for, except any that an order of spins or orbitals brings, so the crystal may be unstable against one.", "The values with spin–orbit coupling rest on a further run, with no atom moved. All the others leave it out. In our tests on six compounds, our DFT code and VASP differed by 0.01 eV per atom on average in the coupling's effect on the formation energy.", "The hull is built from a list of measured and predicted phases of these elements, in the same method. Most of those were relaxed by a learned potential and then loosely by DFT, which in a few left the potential's cell as it was.", "In our tests the cohesive energies of 22 transition metals missed by 0.4 eV per atom on average, and a compound carries its elements' errors in proportion.", "The states at the Fermi level are averaged over about 0.1 eV.", "A label such as Pt1 counts that element's sites, in the structure's order.", "The formation energy is relative to fcc Pt, grey Sn and diamond Ge.", "Our list of phases has no other structure of this formula, so none was compared.", "r²SCAN puts grey tin, the reference for Sn, about 0.1 eV per atom too far below white tin, the metal (against the real difference in Mehl et al., arXiv:2010.07168). So a metal's formation energy can be about 0.1 eV too high for each Sn atom, as our fit to measured intermetallics also finds, with a wide scatter. That changes its energy above the hull only where elemental Sn is a competing phase."], "structure": {"cell": {"a": 14.437, "b": 4.166, "c": 7.096, "beta": 99.24}, "sites": [["Pt", "8f", 0.0787, 0.2046, 0.9407], ["Pt", "8f", 0.1911, 0.2634, 0.6466], ["Sn", "4e", 0, 0.2979, 0.25], ["Ge", "4c", 0.25, 0.25, 0]], "relaxed_in": "r²SCAN", "before_relaxation": {"source": "a calculated one from the Alexandria database", "space_group": "C2/c", "cell": {"a": 14.453, "b": 4.295, "c": 7.047, "beta": 99.72}, "sites": [["Pt", "8f", 0.0773, 0.1856, 0.9363], ["Pt", "8f", 0.1902, 0.2705, 0.643], ["Sn", "4e", 0, 0.3184, 0.25], ["Ge", "4c", 0.25, 0.25, 0]]}}, "values": {"formation_energy_eV_per_atom": -0.365, "energy_above_hull_meV_per_atom": 89, "cohesive_energy_eV_per_atom": 5.34, "band_gap_eV": 0.0, "states_at_fermi_level_per_eV_per_atom": 0.19, "unenhanced_sommerfeld_coefficient_mJ_per_K2_per_mol_of_atoms": 0.44, "density_g_per_cm3": 15.32, "volume_Å3_per_atom": 17.55, "magnetic_order": "none", "formation_energy_with_spin_orbit_eV_per_atom": -0.316, "band_gap_with_spin_orbit_eV": 0.0, "states_at_fermi_level_with_spin_orbit_per_eV_per_atom": 0.19, "dimensions_of_bonding": 3, "is_polar": false, "nearest_neighbours_Å": {"Pt–Ge": 2.45, "Pt–Sn": 2.63}, "neighbours": {"Pt1": "1 Ge at 2.45 Å, 3 Sn (1 at 2.63, 1 at 2.65 and 1 at 2.66 Å) and 4 Pt at 2.79 to 3.06 Å", "Pt2": "3 Ge (1 at 2.49, 1 at 2.52 and 1 at 2.58 Å) and 6 Pt at 2.79 to 2.99 Å", "Sn": "6 Pt (2 at 2.63, 2 at 2.65 and 2 at 2.66 Å)", "Ge": "8 Pt at 2.45 to 2.58 Å [cube]"}, "shortest_distances_of_other_pairs_Å": {"Sn–Sn": 3.93}, "lowest_mixture_of_other_formulas": [{"formula": "Pt5SnGe", "space_group": "P4/mmm", "share_of_atoms": 0.583, "formation_energy_eV_per_atom": -0.422, "structure_is_by_analogy": true}, {"formula": "Pt2Ge", "space_group": "I4/mmm", "share_of_atoms": 0.25, "formation_energy_eV_per_atom": -0.428, "structure_is_by_analogy": true}, {"formula": "PtSn", "space_group": "P6_3/mmc", "share_of_atoms": 0.167, "formation_energy_eV_per_atom": -0.607, "structure_is_from": "the Materials Project"}], "energy_above_that_mixture_meV_per_atom": 89}, "notes_on_the_results": {"notes": ["No lower state came from starting with parallel spins."]}, "run_times": {"relaxation_and_ground_state": ["The learned potential PET-MAD, first guess at the structure, which DFT may not use (12 atoms): 15 s on 4 vCPUs (AMD EPYC).", "Our DFT code, r²SCAN single point, 2 runs (12 atoms): 26 s (160 k-points, light settings) and 30 s (48 k-points, spin-polarised) on 4 vCPUs (Intel Xeon).", "Our DFT code, r²SCAN single point, 3 runs (12 atoms): from 7 s (432 k-points) to 19 s (160 k-points, spin-polarised, light settings) on 16 vCPUs, summing to 44 s.", "Our DFT code, r²SCAN relaxation, 2 runs (12 atoms): 9 s (200 k-points, 6 steps) and 31 s (432 k-points, 5 steps) on 16 vCPUs.", "Our DFT code, r²SCAN single point with band energies (12 atoms, 225 k-points, bands at 282 k-points): 32 s on 16 vCPUs (Intel Xeon).", "Our DFT code, r²SCAN single point with density of states (12 atoms, 96 k-points, 768-point k-mesh for the density of states): 23 s on 16 vCPUs (Intel Xeon).", "Our DFT code, r²SCAN+SOC single point with density of states (12 atoms, 96 k-points, 768-point k-mesh for the density of states): 29 s on 16 vCPUs (AMD EPYC).", "Together these used 50 vCPU-minutes."]}}